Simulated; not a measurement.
{"material": "Pm-3m LaCd(110) on P-6m2 WC(10-10)", "family": "joints between two conductors", "design": {"substrate": "WC", "film": "LaCd", "fit": 1}, "method": "One abrupt interface between two stoichiometric slabs in vacuum, at 0 K, with the film strained to the substrate. Indices are on the axes of each space group's standard setting. Each crystal was relaxed beforehand in r²SCAN+rVV10 in VASP. The learned potential PET-MAD ranked its faces and endings, and with D3 chose the arrangement, and but for magnetic metals and some other magnets set the film's thinning and inner displacements and each slab's far face, which DFT holds as they are. r²SCAN+rVV10 in our DFT code (PAW, 480 eV, dipole correction) relaxed up to 6 Å on each side of the interface, and the same atoms of each slab alone, for up to three pairs of endings. The values are those of the pair with the highest work of separation less the cost of its two cuts, which is the potential's less what the bare slabs gain in DFT.", "check_against_measurements": {"summary": "The works were compared with published values for 30 pairs. The 6 pairs of solid elements, whose values rest on estimated surface energies, were 0.27 J/m² off (root mean square), but the 24 of a metal on a carbide, nitride or boride, mostly measured as liquid drops and then raised by 28% (the median by which the solid metals' calculated surface energies exceed their liquids' measured surface tensions), were 1.3 J/m² too high on average, and their differences hardly beat predicting none (1.15 against 1.26 J/m²). The work functions of 41 faces, nearly all of elements, were 0.31 eV off, and 0.11 eV too low on average. Works between other compounds, and the distance, are unchecked. About a fifth of the library was added after this comparison: most of its magnets, ordered alloys and semimetals, every crystal of over 24 atoms, and those with Pr, Nd or a noble gas.", "properties": {"work of separation": {"bar": "missed, with an error in a change of 1.18 J/m², against a bar of 0.45 and 1.44 for predicting no change", "least_change_taken_as_resolved": "1.45 J/m²"}, "contact potential": {"bar": "missed, with an error in a change of 0.41 eV, against a bar of 0.30 and 0.82 for predicting no change", "least_change_taken_as_resolved": "0.45 eV"}}}, "warnings": ["Nothing tests how far the two crystals would react in time, or whether this interface could be grown. Other faces, endings or oxygen contents can give very different values."], "substrate": {"formula": "WC", "space_group": "P-6m2", "lattice_lengths_A": [2.905, 2.905, 2.833], "face": "(10-10)", "cells_in_the_ending": 1, "outer_planes_before_relaxing": "C, W at 0.8 Å, C at 2.5 Å", "on_the_relaxed_bare_face": "each element's outermost atom lies at a depth of 0.0 Å for C and 0.6 Å for W", "bare_work_function_eV": 5.46}, "film": {"formula": "LaCd", "space_group": "Pm-3m", "lattice_lengths_A": [3.905, 3.905, 3.905], "face": "(110)", "cells_in_the_ending": 1, "outer_planes_before_relaxing": "LaCd, LaCd at 2.8 Å", "on_the_relaxed_bare_face": "each element's outermost atom lies at a depth of 0.0 Å for Cd and 0.0 Å for La", "note": "The lattice lengths are the unstrained crystal's, and the bare levels the strained film's.", "bare_work_function_eV": 3.33}, "fit": "3 cells of LaCd(110) on 8 of WC(10-10), with [1-10] along [0001], in 65.8 Å² and 110 atoms; the film is strained by +2.6% and −0.8% in the plane and −0.3% along its normal", "values": {"work_of_separation_J_per_m2": 3.07, "shortest_distance_across_A": 2.49, "contact_potential_eV": -2.13}, "standard_errors": {}, "definitions": {"work_of_separation_J_per_m2": "The energy to part the interface into two relaxed slabs, with the film still strained.", "shortest_distance_across_A": "The shortest distance between an atom of the substrate and one of the film.", "contact_potential_eV": "The film's work function less the substrate's, on the bare faces that join."}, "search": ["the learned potential PET-MAD, with D3's dispersion, relaxed 32 placings, and has a work of separation of 3.00 J/m² for this one", "WC ends, before relaxing and in one cell of its face, in C, W at 0.8 Å, C at 2.5 Å", "LaCd ends, before relaxing and in one cell of its face, in LaCd, LaCd at 2.8 Å"], "other_endings": [], "bonding": "shortest distance across 2.49 Å (Cd–C, the film's atom first); contacts within 1.17 times their covalent radii and 0.7 Å of both atoms' shortest: Cd–C 7.6 per nm² at 2.49–2.57 Å, La–C 15.2 per nm² at 2.54–3.13 Å, Cd–W 6.1 per nm² at 2.94–3.15 Å, La–W 4.6 per nm² at 2.94–3.24 Å", "structure": {"cell_A": [[5.666, 0.0, 0.0], [0.0, 11.62, 0.0], [0.0, 0.0, 38.4]], "symbols": "W C W C W C W C W C W C W C W C W C W C W C W C W C W C W C W C W C W C W C W C W C W C W C W C W C W C W C W C W C W C W C W C W C W C W C W C W C W C W C W C La Cd La Cd La Cd La Cd La Cd La Cd La Cd La Cd La Cd La Cd La Cd La Cd La Cd La Cd La Cd", "substrate_atoms": 80, "positions_from_the_learned_potential_A": [[5.66, 11.62, 7.26], [1.41, 1.45, 7.99], [5.66, 1.45, 9.69], [1.41, 11.62, 10.55], [0.0, 0.0, 12.22], [1.42, 1.45, 13.06], [0.0, 1.45, 14.74], [1.43, 11.62, 15.58], [0.0, 11.61, 17.2], [1.4, 1.46, 18.03], [5.66, 2.9, 7.26], [1.41, 4.36, 7.99], [5.66, 4.36, 9.69], [1.41, 2.9, 10.55], [0.0, 2.9, 12.22], [1.42, 4.36, 13.06], [0.0, 4.36, 14.74], [1.42, 2.9, 15.58], [0.0, 2.89, 17.26], [1.4, 4.36, 18.0], [5.66, 5.81, 7.26], [1.41, 7.26, 7.99], [5.66, 7.26, 9.69], [1.41, 5.81, 10.55], [0.0, 5.81, 12.22], [1.42, 7.26, 13.06], [0.0, 7.26, 14.74], [1.42, 5.81, 15.58], [0.0, 5.82, 17.26], [1.4, 7.25, 18.03], [5.66, 8.71, 7.26], [1.41, 10.17, 7.99], [5.66, 10.17, 9.69], [1.41, 8.71, 10.55], [0.0, 8.71, 12.22], [1.42, 10.17, 13.06], [0.0, 10.17, 14.74], [1.43, 8.72, 15.58], [0.0, 8.72, 17.2], [1.38, 10.17, 18.08], [2.83, 11.62, 7.26], [4.25, 1.45, 7.99], [2.83, 1.45, 9.69], [4.24, 11.62, 10.55], [2.83, 0.0, 12.22], [4.25, 1.45, 13.06], [2.84, 1.45, 14.75], [4.24, 11.62, 15.58], [2.84, 0.0, 17.35], [4.27, 1.46, 18.03], [2.83, 2.9, 7.26], [4.25, 4.36, 7.99], [2.83, 4.36, 9.69], [4.24, 2.9, 10.55], [2.83, 2.9, 12.22], [4.25, 4.36, 13.06], [2.84, 4.36, 14.75], [4.25, 2.9, 15.58], [2.84, 2.92, 17.29], [4.27, 4.36, 18.0], [2.83, 5.81, 7.26], [4.25, 7.26, 7.99], [2.83, 7.26, 9.69], [4.24, 5.81, 10.55], [2.83, 5.81, 12.22], [4.25, 7.26, 13.06], [2.84, 7.26, 14.75], [4.25, 5.81, 15.58], [2.84, 5.79, 17.29], [4.27, 7.25, 18.03], [2.83, 8.71, 7.26], [4.25, 10.17, 7.99], [2.83, 10.17, 9.69], [4.24, 8.71, 10.55], [2.83, 8.71, 12.22], [4.25, 10.17, 13.06], [2.84, 10.17, 14.76], [4.24, 8.72, 15.58], [2.84, 8.71, 17.35], [4.29, 10.17, 18.08], [0.09, 8.23, 31.14], [2.92, 10.16, 31.05], [2.91, 8.23, 28.37], [0.08, 10.17, 28.49], [0.08, 8.23, 25.68], [2.92, 10.17, 25.68], [2.81, 8.26, 23.01], [5.62, 10.17, 22.99], [5.65, 8.26, 20.08], [2.82, 10.17, 20.21], [0.09, 0.48, 31.14], [2.92, 2.42, 31.05], [2.91, 0.48, 28.37], [0.08, 2.42, 28.49], [0.08, 0.48, 25.68], [2.92, 2.42, 25.68], [2.81, 0.46, 23.01], [5.63, 2.4, 22.95], [5.65, 0.47, 20.08], [2.81, 2.19, 20.2], [0.09, 4.36, 31.14], [2.92, 6.29, 31.05], [2.91, 4.35, 28.37], [0.08, 6.3, 28.49], [0.08, 4.36, 25.68], [2.92, 6.29, 25.68], [2.81, 4.36, 22.86], [5.63, 6.33, 22.95], [5.65, 4.37, 20.17], [2.81, 6.54, 20.2]], "relaxed_positions_A": [[5.66, 11.62, 7.26], [1.41, 1.45, 7.99], [5.66, 1.45, 9.69], [1.41, 11.62, 10.55], [0.0, 0.0, 12.22], [1.42, 1.45, 13.06], [0.0, 1.45, 14.74], [1.43, 11.62, 15.58], [0.0, 11.6, 17.21], [1.4, 1.46, 18.03], [5.66, 2.9, 7.26], [1.41, 4.36, 7.99], [5.66, 4.36, 9.69], [1.41, 2.9, 10.55], [0.0, 2.9, 12.22], [1.42, 4.36, 13.06], [0.0, 4.36, 14.73], [1.42, 2.9, 15.57], [0.0, 2.89, 17.23], [1.39, 4.36, 17.98], [5.66, 5.81, 7.26], [1.41, 7.26, 7.99], [5.66, 7.26, 9.69], [1.41, 5.81, 10.55], [0.0, 5.81, 12.22], [1.42, 7.26, 13.06], [0.0, 7.26, 14.74], [1.42, 5.81, 15.57], [0.0, 5.83, 17.23], [1.4, 7.26, 18.03], [5.66, 8.71, 7.26], [1.41, 10.17, 7.99], [5.66, 10.17, 9.69], [1.41, 8.71, 10.55], [0.0, 8.71, 12.22], [1.42, 10.17, 13.06], [0.0, 10.17, 14.74], [1.43, 8.72, 15.58], [0.0, 8.73, 17.21], [1.39, 10.17, 18.07], [2.83, 11.62, 7.26], [4.25, 1.45, 7.99], [2.83, 1.45, 9.69], [4.24, 11.62, 10.55], [2.83, 0.0, 12.22], [4.25, 1.45, 13.06], [2.83, 1.45, 14.75], [4.24, 11.62, 15.58], [2.83, 0.01, 17.32], [4.27, 1.46, 18.03], [2.83, 2.9, 7.26], [4.25, 4.36, 7.99], [2.83, 4.36, 9.69], [4.24, 2.9, 10.55], [2.83, 2.9, 12.22], [4.25, 4.36, 13.06], [2.83, 4.36, 14.74], [4.24, 2.9, 15.58], [2.83, 2.93, 17.27], [4.27, 4.36, 17.98], [2.83, 5.81, 7.26], [4.25, 7.26, 7.99], [2.83, 7.26, 9.69], [4.24, 5.81, 10.55], [2.83, 5.81, 12.22], [4.25, 7.26, 13.06], [2.83, 7.27, 14.75], [4.24, 5.81, 15.58], [2.83, 5.79, 17.27], [4.27, 7.25, 18.04], [2.83, 8.71, 7.26], [4.25, 10.17, 7.99], [2.83, 10.17, 9.69], [4.24, 8.71, 10.55], [2.83, 8.71, 12.22], [4.25, 10.17, 13.06], [2.83, 10.17, 14.75], [4.24, 8.72, 15.58], [2.83, 8.71, 17.32], [4.28, 10.17, 18.09], [0.08, 8.24, 31.17], [2.91, 10.17, 31.08], [2.9, 8.23, 28.4], [0.07, 10.17, 28.52], [0.07, 8.24, 25.71], [2.91, 10.17, 25.71], [2.79, 8.27, 22.96], [5.61, 10.17, 23.04], [5.64, 8.26, 20.11], [2.82, 10.17, 20.1], [0.08, 0.49, 31.17], [2.91, 2.42, 31.08], [2.9, 0.49, 28.4], [0.07, 2.43, 28.52], [0.07, 0.49, 25.71], [2.91, 2.43, 25.71], [2.79, 0.46, 22.96], [5.61, 2.42, 22.97], [5.64, 0.46, 20.11], [2.81, 2.06, 20.07], [0.08, 4.36, 31.17], [2.91, 6.3, 31.08], [2.9, 4.36, 28.4], [0.07, 6.3, 28.52], [0.07, 4.36, 25.71], [2.91, 6.3, 25.71], [2.79, 4.36, 22.79], [5.61, 6.3, 22.97], [5.64, 4.36, 20.12], [2.81, 6.66, 20.07]], "largest_force_eV_per_A": 0.039}, "run_times": ["structure search with the learned potential PET-MAD and D3 (110 atoms): 175 s on 16 vCPUs (AMD EPYC).", "r²SCAN+rVV10 relaxation of a slab in our DFT code, 2 runs (80 to 110 atoms): 123 to 302 s each on 16 vCPUs (AMD EPYC).", "r²SCAN+rVV10 single point of a slab in our DFT code, 2 runs (80 to 110 atoms): 79 to 296 s each on 16 vCPUs (AMD EPYC).", "r²SCAN+rVV10 relaxation of a slab in our DFT code (30 atoms): 88 s on 16 vCPUs (AMD EPYC).", "r²SCAN+rVV10 single point of a slab in our DFT code (30 atoms): 140 s on 16 vCPUs (AMD EPYC)."]}